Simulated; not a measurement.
{"material": "amorphous SiO₂/largely crystalline HfO₂ with an oxide layer of 75% Ta and 25% Ce", "family": "dipole layers between amorphous silica and largely crystalline hafnia", "design": {"dopant": "Ce", "codopant": "Ta", "share": 75}, "added_cations_1e14_per_cm2": {"Ce": 1.81, "Ta": 5.44}, "method": "Learned potentials made this structure. NEP89 quenched the two films, and PET-MAD relaxed them, and then, with every mass set to 25 u, melted the middle of the stack at 5000 K, held it at 3200 K for 4.5 ps, cooled it to 1400 K in 9 ps and then to 100 K, and relaxed it. r²SCAN at 500 eV (PAW, Γ point, dipole correction) then relaxed it for up to 12 steps, towards 0.12 eV/Å. Atoms tagged 0 stayed where the potentials put them, and those tagged 2 moved as one body. The undoped stacks' and crystalline oxides' values were calculated beforehand in the DFT code, with the same PAW files. A threshold shift is the vacuum step of a blank, which is the same stack with a layer of HfO₂, less this stack's.", "check_against_measurements": "This method missed its check: for six elements, differences between mean shifts were 0.32 V off, where 0.25 was allowed and predicting no change gives 0.44. That supports a large change's direction, and not its size. The other quantities are unchecked. No measured shift was compared for Ce.", "limits": "There is no silicon channel, gate metal or fixed charge, and the layer was put at the interface by hand. The potentials have no explicit long-range electrostatics. PET-MAD's energies favour large dipoles more than r²SCAN's do, so it probably exaggerates differences between layers. The slab's free faces can set its gap. The melt's height is fixed by an assumed volume for each oxide, which the added thickness mostly repeats.", "note": "This is one small glass. Its step scatters from glass to glass by 0.6 to 1.2 V, depending on the layer, so only the mean of many is a prediction. A state's shares are as the DFT code divides it among the atoms, and another division would give other shares.", "zero_of_the_shifts": "The blank only adds HfO₂ to HfO₂, which should shift nothing, yet its vacuum step lies 0.26 ± 0.05 V from that of the stack with no layer, for an unknown cause. So the zero of these shifts is unsure by about that much, and those from the blank were mostly more negative than the measured ones.", "threshold_shift_of_all_cells_V": {"mean": -0.377, "standard_error": 0.063, "cells": 125, "mean_from_the_stack_with_no_layer": -0.113}, "r2SCAN": {"vacuum_step_hafnia_less_silica_eV": -0.701, "slab_gap_eV": 1.595, "highest_filled_state_shares": {"O": 0.95, "Si": 0.0, "Hf": 0.05, "Ta": 0.0, "Ce": 0.0}, "lowest_empty_state_shares": {"O": 0.04, "Si": 0.0, "Hf": 0.0, "Ta": 0.0, "Ce": 0.96}, "threshold_shift_V": -1.226, "largest_force_left_eV_per_angstrom": 0.348, "dopants": {"Ce": {"effective_coordination_number": 5.21, "oxygen_bond_angstrom": 2.238, "share_of_its_oxygens_on_Si": 0.18, "share_of_its_oxygens_on_Hf": 0.64}, "Ta": {"effective_coordination_number": 4.94, "oxygen_bond_angstrom": 1.93, "share_of_its_oxygens_on_Si": 0.29, "share_of_its_oxygens_on_Hf": 0.42}}, "Si_O_Si_bridges": 43, "oxygens_on_one_Si": 10, "O_O_bonds": 0}, "structure_from_the_learned_potentials": {"cell_angstrom": [10.5, 10.5, 30.0], "elements": "O O O O Si O O Si Si Si O O Si O O O O Si Si O O O O O Si Si O Si O O O O O Si Si Si O Si Si Si Si O O O O O O Si O O O O O O O O O O Si Si Si O O Si O O Si O O O Si O O O O O Hf O O Hf O O O O Hf O O O O O O O Hf O Hf O Hf O O Hf O O Hf Hf Hf Hf O Hf Hf O O Hf O O Hf O O O O O O Hf Hf O Hf O O O O O Hf Hf Hf O O Hf O Hf O O Hf O O O Ta Ta O O O O Ta O O O Ta Ta O O O O O O O O O Ce Ce O O Ta O", "tags": "101101000001100010010001011001010111111110001101100101011110111010010001211112222122122111112211122211121112211212122121211121121212222212211222111111111111111111111111111", "positions_angstrom": [[2.144, 6.342, 10.66], [8.428, 9.501, 7.591], [1.361, 2.437, 9.655], [1.048, 5.793, 12.98], [6.46, 1.243, 6.114], [7.831, 9.066, 12.434], [7.334, 5.438, 5.831], [0.918, 10.482, 6.628], [5.293, 10.36, 8.359], [8.407, 6.592, 6.29], [3.147, 2.494, 6.197], [9.401, 7.188, 12.226], [6.75, 8.292, 11.478], [2.041, 4.934, 6.168], [6.105, 4.55, 8.081], [6.341, 0.931, 7.707], [5.304, 0.108, 9.923], [0.314, 2.493, 8.441], [7.405, 8.448, 8.286], [1.706, 9.823, 10.369], [0.814, 1.424, 7.351], [8.409, 8.034, 5.459], [5.873, 8.886, 7.898], [4.94, 5.196, 10.324], [0.693, 5.272, 7.035], [4.648, 10.172, 12.811], [5.18, 1.119, 12.204], [3.574, 0.929, 6.242], [9.287, 2.164, 8.834], [5.23, 2.72, 9.934], [3.861, 0.274, 7.718], [7.158, 0.623, 16.326], [2.281, 0.068, 5.73], [0.447, 9.434, 9.415], [2.297, 5.389, 11.982], [10.046, 5.74, 12.275], [6.166, 4.373, 12.732], [0.756, 6.461, 9.808], [9.044, 1.404, 10.256], [10.38, 6.974, 16.145], [1.731, 10.231, 11.938], [7.872, 6.982, 7.782], [10.147, 10.115, 5.68], [5.003, 0.852, 5.444], [5.4, 9.024, 11.979], [0.044, 7.916, 9.794], [0.218, 3.897, 7.7], [5.831, 1.427, 10.722], [1.746, 1.33, 12.089], [9.927, 5.966, 6.264], [1.153, 6.205, 8.263], [6.359, 6.747, 11.836], [7.592, 0.254, 5.454], [3.092, 9.768, 12.612], [3.555, 4.084, 8.208], [7.48, 1.41, 10.697], [3.805, 5.599, 12.547], [6.748, 7.928, 16.276], [1.084, 2.524, 11.251], [6.264, 4.364, 6.449], [5.318, 5.491, 11.882], [9.737, 10.428, 9.961], [10.274, 5.415, 10.654], [4.898, 4.13, 9.122], [9.95, 2.25, 11.361], [6.743, 2.852, 6.0], [3.355, 4.049, 6.582], [1.92, 3.824, 11.717], [0.94, 9.397, 7.832], [4.732, 4.597, 5.894], [8.635, 9.6, 5.981], [7.304, 8.422, 9.94], [4.572, 9.656, 22.74], [0.701, 7.907, 20.758], [0.607, 2.325, 18.33], [5.917, 4.556, 20.513], [9.77, 7.929, 19.288], [7.341, 0.91, 24.5], [2.043, 9.655, 22.534], [0.801, 2.657, 24.122], [7.341, 7.912, 24.512], [8.407, 4.456, 20.854], [7.341, 4.405, 24.506], [4.898, 4.411, 24.549], [4.526, 0.965, 19.231], [4.898, 7.905, 24.551], [4.577, 2.659, 22.735], [5.895, 7.877, 20.636], [8.455, 0.833, 20.84], [3.2, 4.432, 20.86], [3.128, 6.117, 18.814], [3.211, 0.934, 20.887], [6.046, 2.657, 24.129], [9.82, 9.656, 22.743], [4.474, 4.349, 19.098], [9.055, 4.731, 13.106], [7.1, 2.725, 20.414], [4.899, 0.909, 24.551], [7.292, 6.165, 22.551], [6.045, 9.656, 24.132], [8.495, 2.617, 18.938], [0.48, 6.336, 18.849], [9.691, 0.883, 19.145], [0.796, 6.157, 24.125], [1.857, 2.666, 20.388], [1.778, 9.697, 20.434], [0.329, 9.659, 18.98], [3.458, 7.907, 23.02], [6.041, 6.158, 24.132], [4.116, 6.448, 15.302], [4.525, 4.73, 17.066], [8.705, 7.909, 23.033], [0.693, 4.32, 20.327], [7.291, 9.658, 22.547], [7.076, 6.211, 20.405], [4.575, 6.159, 22.732], [10.154, 4.411, 24.553], [0.666, 1.023, 20.593], [2.094, 7.91, 24.498], [5.638, 9.692, 18.947], [9.821, 6.16, 22.739], [1.822, 6.149, 20.401], [7.005, 9.679, 20.455], [5.951, 0.947, 20.723], [3.461, 4.408, 23.017], [4.729, 10.11, 14.456], [9.637, 0.807, 17.005], [2.048, 2.66, 22.534], [3.2, 7.885, 20.827], [2.095, 4.404, 24.491], [4.417, 8.029, 19.156], [3.463, 0.907, 23.017], [8.709, 4.409, 23.032], [10.154, 0.908, 24.552], [9.824, 2.661, 22.739], [0.8, 9.655, 24.124], [8.441, 7.964, 20.882], [8.712, 0.908, 23.029], [2.094, 0.905, 24.488], [8.267, 3.376, 15.831], [8.011, 9.338, 16.725], [2.045, 6.164, 22.538], [10.152, 7.905, 24.556], [7.297, 2.663, 22.545], [5.582, 6.364, 16.401], [8.488, 1.55, 15.39], [3.115, 9.741, 18.946], [5.707, 2.67, 18.914], [4.226, 8.333, 17.012], [7.598, 2.192, 13.762], [3.843, 9.964, 16.154], [10.32, 5.392, 16.519], [8.389, 6.28, 18.879], [5.708, 6.421, 18.486], [7.562, 4.081, 14.067], [9.421, 8.723, 13.405], [3.214, 2.692, 18.921], [2.06, 0.18, 16.095], [0.458, 9.582, 12.745], [9.71, 7.366, 14.704], [6.718, 5.347, 15.247], [8.285, 9.627, 18.778], [4.529, 0.788, 17.107], [1.479, 7.267, 16.068], [1.934, 3.259, 16.12], [9.668, 4.51, 18.68], [2.458, 5.43, 16.418], [9.606, 8.03, 17.128], [10.407, 1.841, 14.894], [0.965, 1.72, 16.435], [8.844, 9.899, 14.832]]}, "structure_after_r2SCAN": {"cell_angstrom": [10.5, 10.5, 30.0], "elements": "O O O O Si O O Si Si Si O O Si O O O O Si Si O O O O O Si Si O Si O O O O O Si Si Si O Si Si Si Si O O O O O O Si O O O O O O O O O O Si Si Si O O Si O O Si O O O Si O O O O O Hf O O Hf O O O O Hf O O O O O O O Hf O Hf O Hf O O Hf O O Hf Hf Hf Hf O Hf Hf O O Hf O O Hf O O O O O O Hf Hf O Hf O O O O O Hf Hf Hf O O Hf O Hf O O Hf O O O Ta Ta O O O O Ta O O O Ta Ta O O O O O O O O O Ce Ce O O Ta O", "tags": "101101000001100010010001011001010111111110001101100101011110111010010001211112222122122111112211122211121112211212122121211121121212222212211222111111111111111111111111111", "positions_angstrom": [[2.302, 6.391, 10.576], [8.428, 9.501, 7.591], [1.376, 2.487, 9.637], [1.174, 5.956, 12.898], [6.46, 1.243, 6.114], [7.922, 9.153, 12.397], [7.334, 5.438, 5.831], [0.918, 10.482, 6.628], [5.293, 10.36, 8.359], [8.407, 6.592, 6.29], [3.147, 2.494, 6.197], [9.443, 7.285, 12.156], [6.837, 8.353, 11.472], [2.041, 4.934, 6.168], [6.105, 4.55, 8.081], [6.341, 0.931, 7.707], [5.329, 0.129, 9.916], [0.314, 2.493, 8.441], [7.405, 8.448, 8.286], [1.896, 9.991, 10.229], [0.814, 1.424, 7.351], [8.409, 8.034, 5.459], [5.873, 8.886, 7.898], [4.899, 5.184, 10.347], [0.693, 5.272, 7.035], [4.795, 10.263, 12.814], [5.282, 1.207, 12.179], [3.574, 0.929, 6.242], [9.287, 2.164, 8.834], [5.283, 2.73, 9.894], [3.861, 0.274, 7.718], [7.748, 0.974, 16.232], [2.281, 0.068, 5.73], [0.565, 9.512, 9.426], [2.37, 5.449, 11.898], [10.171, 5.89, 12.192], [6.183, 4.47, 12.743], [0.879, 6.538, 9.788], [9.096, 1.414, 10.262], [11.116, 7.435, 15.858], [1.944, 10.342, 11.812], [7.872, 6.982, 7.782], [10.147, 10.115, 5.68], [5.003, 0.852, 5.444], [5.511, 9.096, 11.982], [0.222, 8.002, 9.863], [0.218, 3.897, 7.7], [5.894, 1.45, 10.689], [1.889, 1.427, 12.031], [9.927, 5.966, 6.264], [1.153, 6.205, 8.263], [6.386, 6.805, 11.753], [7.592, 0.254, 5.454], [3.248, 9.863, 12.557], [3.555, 4.084, 8.208], [7.536, 1.394, 10.677], [3.835, 5.64, 12.595], [7.55, 8.342, 15.996], [1.126, 2.583, 11.235], [6.264, 4.364, 6.449], [5.358, 5.556, 11.872], [9.826, 10.457, 9.967], [10.401, 5.506, 10.605], [4.898, 4.13, 9.122], [10.007, 2.258, 11.361], [6.743, 2.852, 6.0], [3.355, 4.049, 6.582], [1.942, 3.904, 11.681], [0.94, 9.397, 7.832], [4.732, 4.597, 5.894], [8.635, 9.6, 5.981], [7.368, 8.467, 9.925], [5.382, 10.264, 22.382], [1.511, 8.518, 20.445], [1.289, 2.898, 17.82], [6.692, 5.126, 20.174], [10.566, 8.502, 18.997], [8.151, 1.518, 24.141], [2.853, 10.263, 22.175], [1.611, 3.265, 23.764], [8.151, 8.52, 24.153], [9.214, 5.048, 20.493], [8.151, 5.013, 24.148], [5.708, 5.019, 24.19], [5.353, 1.636, 18.801], [5.707, 8.513, 24.192], [5.386, 3.267, 22.376], [6.7, 8.418, 20.269], [9.252, 1.408, 20.489], [4.002, 4.996, 20.523], [3.966, 6.773, 18.662], [4.028, 1.453, 20.446], [6.856, 3.265, 23.77], [10.629, 10.264, 22.384], [5.211, 4.994, 18.75], [9.24, 4.797, 12.916], [7.873, 3.342, 20.046], [5.709, 1.517, 24.192], [8.102, 6.773, 22.192], [6.854, 10.264, 23.773], [9.266, 3.199, 18.595], [1.255, 6.915, 18.564], [10.44, 1.452, 18.795], [1.606, 6.765, 23.766], [2.683, 3.252, 20.069], [2.581, 10.282, 20.05], [1.094, 10.242, 18.664], [4.268, 8.515, 22.661], [6.85, 6.766, 23.773], [4.855, 6.999, 14.745], [5.014, 5.377, 16.663], [9.515, 8.517, 22.675], [1.508, 4.867, 19.953], [8.101, 10.266, 22.188], [7.889, 6.762, 20.067], [5.385, 6.767, 22.373], [10.963, 5.019, 24.195], [1.47, 1.647, 20.183], [2.904, 8.518, 24.139], [6.32, 10.279, 18.658], [10.631, 6.768, 22.38], [2.591, 6.734, 20.084], [7.757, 10.266, 20.123], [6.756, 1.589, 20.317], [4.271, 5.016, 22.658], [4.938, 10.271, 14.423], [10.263, 1.234, 16.675], [2.858, 3.268, 22.175], [3.997, 8.607, 20.498], [2.904, 5.012, 24.132], [5.212, 8.514, 18.854], [4.273, 1.515, 22.659], [9.519, 5.017, 22.673], [10.964, 1.516, 24.193], [10.634, 3.269, 22.381], [1.609, 10.263, 23.765], [9.227, 8.537, 20.564], [9.521, 1.516, 22.67], [2.904, 1.513, 24.129], [8.57, 3.723, 15.619], [8.758, 9.766, 16.487], [2.855, 6.772, 22.18], [10.962, 8.513, 24.197], [8.106, 3.271, 22.186], [6.189, 6.974, 16.087], [8.936, 1.928, 15.146], [3.777, 10.184, 18.328], [6.486, 3.314, 18.493], [5.022, 8.626, 16.733], [7.874, 2.41, 13.62], [4.242, 10.361, 16.227], [11.092, 5.855, 16.255], [9.18, 6.864, 18.538], [6.475, 6.843, 18.153], [7.749, 4.326, 13.918], [9.615, 8.907, 13.232], [3.971, 3.308, 18.543], [2.529, 0.659, 15.823], [0.642, 9.631, 12.469], [10.165, 7.683, 14.545], [7.268, 5.827, 14.981], [9.044, 10.136, 18.505], [5.128, 1.312, 16.736], [2.184, 7.713, 15.522], [2.571, 3.691, 15.461], [10.473, 5.083, 18.352], [3.218, 5.803, 15.455], [10.467, 8.566, 16.845], [10.799, 2.374, 14.545], [1.507, 2.237, 15.985], [9.314, 10.312, 14.535]]}, "run_times": ["melt and quench of 2 cells with the learned potential PET-MAD, 64 runs (171 atoms): 2,213 to 5,624 s each on 4 vCPUs (AMD EPYC, Intel Xeon).", "r²SCAN relaxation, 128 runs (171 atoms): 453 to 12,162 s each on 16 vCPUs (AMD EPYC, Intel Xeon).", "HSE06 single point, 4 runs (171 atoms): 829 to 1,451 s each on 16 vCPUs (Intel Xeon)."]}